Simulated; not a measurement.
{"formula": "Sr3Sc(BO3)3", "space_group": "R-3", "property": "electronic permittivity and Born charges", "method": {"name": "HSE06 perturbation theory, with the ions held, on the structure from r²SCAN", "program": "dft", "known_error": "In our tests of HSE06 on 19 crystals without moments, the electronic permittivity was typically 2% from the measured one, and at worst 35% too low."}, "notes": ["The indices and the reflectance, at normal incidence, hold well below the gap and above the vibrations, and the polarisability is by Clausius and Mossotti's relation. A single permittivity is a mean over directions, and the single index and the reflectance follow from the mean electronic permittivity. The principal indices are listed lowest first, and the birefringence is their spread.", "Tensors have x along a and y in the plane of a and b, and a Born tensor is that of the atom at its site's listed position, with a row for each direction of the field. An element's sites are numbered in the structure's order.", "The structure's stability wasn't tested in HSE06.", "The remaining notes are on the crystal's structure and ground state.", "The gap in r²SCAN is typically 20 to 30% too narrow, by our tests."], "values": {"electronic_permittivity": 3.02, "refractive_index": 1.74, "principal_refractive_indices": [1.727, 1.727, 1.758], "birefringence": 0.031, "reflectance_below_the_gap": 0.073, "electronic_polarisability_Å3_per_formula_unit": 18.7, "electronic_permittivity_tensor": [[2.98, 0, 0], [0, 2.98, 0], [0, 0, 3.09]], "born_charges_e": [{"site": "Sr", "mean": 2.52, "tensor": [[2.62, 0.21, 0.04], [0.18, 2.56, 0.05], [0.09, -0.05, 2.38]]}, {"site": "Sc1", "mean": 3.68, "tensor": [[3.41, -0.27, 0], [0.27, 3.41, 0], [0, 0, 4.23]]}, {"site": "Sc2", "mean": 3.76, "tensor": [[3.65, -0.06, 0], [0.06, 3.65, 0], [0, 0, 3.98]]}, {"site": "B", "mean": 2.11, "tensor": [[2.08, -0.86, -0.06], [-1.01, 1.45, -0.38], [-0.23, -0.28, 2.8]]}, {"site": "O1", "mean": -1.9, "tensor": [[-2.12, 0.43, -0.23], [0.59, -1.87, 0.26], [-0.22, 0.2, -1.7]]}, {"site": "O2", "mean": -1.96, "tensor": [[-2.05, 0.05, -0.45], [-0.04, -1.69, -0.06], [-0.56, -0.02, -2.14]]}, {"site": "O3", "mean": -2.01, "tensor": [[-1.56, 0.17, -0.19], [0.16, -1.76, 0.53], [-0.17, 0.64, -2.7]]}]}, "structure": {"cell": {"a": 12.119, "c": 9.193}, "sites": [["Sr", "18f", 0.0404, 0.4709, 0.3088], ["Sc", "3a", 0, 0, 0], ["Sc", "3b", 0, 0, 0.5], ["B", "18f", 0.0569, 0.1931, 0.2333], ["O", "18f", 0.006, 0.2646, 0.1857], ["O", "18f", 0.0338, 0.8788, 0.1394], ["O", "18f", 0.0526, 0.1645, 0.3799]], "relaxed_in": "r²SCAN", "starting_structure": "a measured one from the Crystallography Open Database"}, "ground_state": {"method": "r²SCAN", "program": "dft", "energy_above_hull_meV_per_atom": 0, "magnetic_order": "none"}, "run_times": {"this_property": ["HSE06 single point (32 atoms, 2×2×2 k-mesh): 15 s on 16 vCPUs (AMD EPYC).", "HSE06 DFPT permittivity and Born charges with their ground state (32 atoms, 2×2×2 k-mesh): 5.8 min on 16 vCPUs (AMD EPYC).", "Together these used 97 vCPU-minutes."]}}